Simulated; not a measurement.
{"formula": "CrPt2Cu", "space_group": "P4/mmm", "property": "Bader charges", "method": {"name": "r²SCAN, with Bader's analysis of the density", "program": "our DFT code", "known_error": "In our tests on over 100 crystals, our DFT code's and VASP's mean charges of an element differed by 0.01 e in the median, and by about 0.3 e at most, in perchlorates, where our DFT code's match a calculation with all the electrons."}, "notes": ["A Bader charge is not an oxidation state: in a salt it's usually smaller, and in an alloy it also counts how the atoms share the space.", "Our own script averages the atoms' charges, and gives any maximum of the density on a bond between two like atoms of a non-metal or metalloid to those atoms.", "Electrons between the atoms, as in an electride, count as an atom's unless the density has a maximum there.", "The values leave out spin–orbit coupling.", "The remaining notes are on the crystal's structure and ground state.", "r²SCAN puts the magnetic metals Cr, Fe and Co too low in energy beside many of their compounds, so one that has been made can seem unstable, most of all where that element is among its competing phases.", "r²SCAN can give a metal moments that are too large, or that the real one lacks, and can choose the wrong order."], "structure": {"cell": {"a": 3.908, "c": 3.659}, "sites": [["Cr", "1a", 0, 0, 0], ["Pt", "2e", 0, 0.5, 0.5], ["Cu", "1c", 0.5, 0.5, 0]], "relaxed_in": "r²SCAN", "starting_structure": "a calculated one from the Alexandria database"}, "values": {"mean_charges_e": {"Cr": 1.09, "Pt": -0.69, "Cu": 0.29}, "mean_basin_volumes_Å3": {"Cr": 9.7, "Pt": 17.8, "Cu": 10.6}}, "ground_state": {"method": "r²SCAN", "program": "our DFT code", "energy_above_hull_meV_per_atom": 20, "magnetic_order": "ferromagnetic"}, "run_times": {"this_property": ["Our DFT code, r²SCAN single point with Bader charges (4 atoms, 3,718 k-points, spin-polarised): 68 s on 4 vCPUs (AMD EPYC)."]}}